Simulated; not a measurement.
{"formula": "MnAm(SeO3)2Cl", "space_group": "P-1", "property": "relaxed structure and formation energy", "method": {"name": "r²SCAN+U (U = 1.7 eV on Mn)", "program": "dft", "known_error": "On oxides and halides with a U in our tests, it missed measured formation enthalpies by 0.03 eV per atom and volumes by 1% on average."}, "notes": ["DFT took every step of the relaxation. No distortion of lower symmetry was looked for, except any that an order of spins or orbitals brings, so the crystal may be unstable against one.", "The values with spin–orbit coupling rest on a further run, with no atom moved and the spins started along c. All the others leave it out. With Pa to Cm we haven't tested the coupling's effect on the formation energy against measurement, and it can differ much between functionals and between programs.", "The hull is built from a list of measured and predicted phases of these elements, in the same method. Most of those were relaxed by a learned potential and then loosely by DFT, which in a few left the potential's cell as it was.", "The energies of the metals with a U, and of O₂, F₂ and Cl₂, each have a shift that is fitted to measured formation enthalpies.", "The density takes Am's mass number as 243.", "A label such as Se1 counts that element's sites, in the structure's order.", "Our list of phases has no other structure of this formula, so none was compared.", "Nearly all the compounds of Am from which the hull is built are copies of like elements' compounds, so a missing competing phase is likelier than usual.", "A partly filled 5f shell has several states in r²SCAN, and a calculation can end in one that is up to 0.1 eV per atom above the lowest, with another gap and another ranking of the magnetic orders. In our tests against measurement, r²SCAN bound trivalent americium too weakly, by about 0.8 eV for each Am atom, and tetravalent by 0.4. So it can make americium divalent where it really isn't.", "The moments on americium are the spins alone, without the orbital moment. In trivalent americium, the usual kind, the orbital moment cancels the spin, so americium may really have no moment.", "Americium has no stable isotope, so this crystal is radioactive.", "With spin–orbit coupling a gap in r²SCAN+U is usually too narrow, so it needn't be nearer the real one than the gap without.", "r²SCAN+U can choose the wrong magnetic order, or give one to a crystal that really has none."], "caution": "Some of these results are doubtful; see the notes after them.", "values": {"formation_energy_eV_per_atom": -1.783, "energy_above_hull_meV_per_atom": 0, "band_gap_eV": 0.69, "gap_is_direct": true, "least_direct_gap_eV": 0.69, "density_g_per_cm3": 5.48, "volume_Å3_per_atom": 16.18, "magnetic_order": "ferromagnetic", "kind_of_order_is_decided_in_this_method": false, "net_moment_μB_per_formula_unit": 11.0, "formation_energy_with_spin_orbit_eV_per_atom": -1.794, "band_gap_with_spin_orbit_eV": 0.57, "dimensions_of_bonding": 3, "is_polar": false, "nearest_neighbours_Å": {"Se–O": 1.7, "Mn–O": 2.14, "Am–O": 2.37, "Mn–Cl": 2.64}, "neighbours": {"Mn": "4 O (1 at 2.14, 2 at 2.15 and 1 at 2.29 Å) and 2 Cl at 2.64 and 2.68 Å", "Am": "8 O at 2.37 to 2.71 Å and 1 Cl at 2.97 Å", "Se1 and Se2": "3 O at 1.70 to 1.71 Å [SeO₃ trigonal pyramid]", "Cl": "2 Mn at 2.64 and 2.68 Å (99° apart) and 1 Am at 2.97 Å", "O1 and O3": "1 Se at 1.71 Å, 1 Mn at 2.14 to 2.15 Å (Se–O–Mn 123 to 132°) and 1 Am at 2.51 to 2.59 Å", "O2 and O5": "1 Se at 1.71 Å and 2 Am at 2.37 to 2.57 Å", "O4": "1 Se at 1.71 Å and 2 Mn at 2.15 and 2.29 Å", "O6": "1 Se at 1.70 Å and 2 Am at 2.37 and 2.71 Å"}, "shortest_distances_of_other_pairs_Å": {"Am–Se": 3.33, "Mn–Mn": 3.52, "Mn–Am": 3.99}, "lowest_mixture_of_other_formulas": [{"formula": "Am(SeO3)Cl", "space_group": "Pnma", "share_of_atoms": 0.545, "formation_energy_eV_per_atom": -2.013, "structure_is_by_analogy": true}, {"formula": "MnSeO3", "space_group": "P2_1/c", "share_of_atoms": 0.455, "formation_energy_eV_per_atom": -1.451, "structure_is_from": "the Materials Project"}], "energy_above_that_mixture_meV_per_atom": -25}, "structure": {"cell": {"a": 7.069, "b": 7.266, "c": 8.145, "alpha": 86.53, "beta": 71.36, "gamma": 64.41}, "sites": [["Mn", "2i", 0.1968, 0.0948, 0.4774], ["Am", "2i", 0.1797, 0.1727, 0.9636], ["Se", "2i", 0.1748, 0.5244, 0.6757], ["Se", "2i", 0.2984, 0.7374, 0.181], ["Cl", "2i", 0.4334, 0.8532, 0.6647], ["O", "2i", 0.0825, 0.2737, 0.2795], ["O", "2i", 0.0996, 0.8868, 0.0922], ["O", "2i", 0.1135, 0.32, 0.6791], ["O", "2i", 0.1701, 0.8339, 0.3936], ["O", "2i", 0.1847, 0.5149, 0.8834], ["O", "2i", 0.4493, 0.8739, 0.1106]], "relaxed_in": "r²SCAN+U (U = 1.7 eV on Mn)", "before_relaxation": {"source": "a guess, made by putting other elements into another crystal's structure, with its cell estimated from like compounds, by learned potentials and a fit to DFT's volumes", "space_group": "P-1", "cell": {"a": 6.974, "b": 7.269, "c": 8.042, "alpha": 86.79, "beta": 71.79, "gamma": 64.37}, "sites": [["Mn", "2i", 0.1986, 0.0962, 0.4775], ["Am", "2i", 0.1796, 0.1699, 0.9674], ["Se", "2i", 0.1761, 0.525, 0.6824], ["Se", "2i", 0.2977, 0.7408, 0.1821], ["Cl", "2i", 0.4338, 0.855, 0.667], ["O", "2i", 0.0869, 0.2755, 0.2745], ["O", "2i", 0.0934, 0.8945, 0.097], ["O", "2i", 0.1235, 0.3145, 0.6862], ["O", "2i", 0.1734, 0.83, 0.399], ["O", "2i", 0.1828, 0.5224, 0.8925], ["O", "2i", 0.4493, 0.8783, 0.1124]]}}, "notes_on_the_results": {"notes": ["Through its 2 Cl and 4 O, Mn shares edges with 2 Mn and 1 Am, and corners with 2 Am and 4 Se. Through its 1 Cl and 8 O, Am shares edges with 1 Mn, 3 Am and 3 Se, and corners with 2 Mn and 2 Se. Through its 3 O, Se1 shares edges with 2 Am, and corners with 2 Mn. Through its 3 O, Se2 shares an edge with 1 Am, and corners with 2 Mn and 2 Am.", "The formation energy is relative to Mn's fitted energy, distorted double hcp Am (antiferromagnetic in r²SCAN, unlike the real metal), trigonal Se, Cl₂'s fitted energy and O₂'s fitted energy.", "The relaxed crystal is itself among the listed phases, one built by analogy with a form of SmMnSe₂ClO₆.", "The magnetic order is undecided, since the lowest states are too close to rank with confidence.", "The gap depends on the order: in r²SCAN+U and on the same k-points, another state, with opposed spins and no net moment, has a gap that is 0.09 eV wider.", "Occupations of the d shells' natural orbitals, out of 1 for each spin, with U = 1.7 eV on Mn: Mn, majority 1.00 × 2, 0.99 × 3 and minority 0.09, 0.07, 0.03, 0.02 × 2.", "The band gap is direct, at the zone-boundary point k = (0.5, 0, 0.5). Both edges of the gap belong to the majority spin. The valence bands are as high at a point near k = (0.3, −0.13, 0.09), to within 0.01 eV. r²SCAN puts the filled 5f levels of americium too high and the empty ones too low, so the real gap may be much wider than r²SCAN's, as it was by 1.5 to 2 eV in our tests of three dioxides. Here k is in the reciprocal axes of the conventional cell.", "Spin–orbit coupling changes the gap by at most a third, and on average narrows the direct gaps by under a third of the least one, so the bands are taken not to be inverted by it."]}, "run_times": {"relaxation_and_ground_state": ["r²SCAN+U single point, 45 runs (spin-polarised): from 30 s (22 atoms, 60 k-points, light settings) to 5.6 min (22 atoms, 120 k-points) on 16 vCPUs, summing to 74 min.", "r²SCAN+U relaxation (22 atoms, 60 k-points, spin-polarised, 9 steps): 7.7 min on 16 vCPUs (Intel Xeon).", "r²SCAN+U single point with band energies, 3 runs (22 atoms, spin-polarised): from 81 s (48 k-points, bands at 20 k-points) to 6.0 min (120 k-points, bands at 205 k-points) on 16 vCPUs (Intel Xeon), summing to 11 min.", "r²SCAN+U+SOC single point with band energies, 2 runs (22 atoms, 48 k-points): 8.1 min (bands at 20 k-points) and 49 min (with a search for the band edges over many further k-points) on 16 vCPUs (Intel Xeon).", "Together these used 40 vCPU-hours."]}}